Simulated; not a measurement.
{"formula": "Li2PaSnCl8", "space_group": "P-1", "property": "band gap", "method": {"name": "HSE06, without phonons or spin–orbit coupling", "program": "dft", "known_error": "We have no test on such magnets, and in our tests on four magnetic dioxides of actinides HSE06 missed the measured gap by 0.3 eV on average."}, "notes": ["Spin–orbit coupling, which is left out, splits a partly filled f shell, and may change this gap markedly.", "Coordinates of k are in the reciprocal axes of the conventional cell.", "The remaining notes are on the crystal's structure and ground state.", "Few compounds of Pa have been made, so a missing competing phase is likelier than usual.", "A partly filled 5f shell has several states in r²SCAN, and a calculation can end in one that is up to 0.1 eV per atom above the lowest, with another gap and another ranking of the magnetic orders.", "r²SCAN puts the filled 5f levels of protactinium too high and the empty ones too low, so the real gap may be much wider than r²SCAN's, as it was by 1.5 to 2 eV in our tests of three dioxides.", "r²SCAN+rVV10 can choose the wrong magnetic order, or give one to a crystal that really has none."], "caution": "The crystal's structure or ground state is in some doubt; see the notes after the results.", "structure": {"cell": {"a": 6.326, "b": 6.507, "c": 8.474, "alpha": 72.08, "beta": 90.1, "gamma": 78.72}, "sites": [["Li", "2i", 0.4561, 0.3586, 0.6737], ["Pa", "1a", 0, 0, 0], ["Sn", "1b", 0, 0, 0.5], ["Cl", "2i", 0.1142, 0.2347, 0.1786], ["Cl", "2i", 0.1017, 0.2594, 0.7047], ["Cl", "2i", 0.3873, 0.7487, 0.053], ["Cl", "2i", 0.4107, 0.7393, 0.5557]], "relaxed_in": "r²SCAN+rVV10", "starting_structure": "a calculated one from the Alexandria database"}, "values": {"band_gap_eV": 3.3, "gap_type": "direct", "valence_top_at": "Γ", "conduction_bottom_at": "Γ", "least_direct_gap_eV": 3.3, "band_gap_with_spin_orbit_eV": null}, "ground_state": {"method": "r²SCAN+rVV10", "program": "dft", "energy_above_hull_meV_per_atom": 58, "band_gap_eV": 1.24, "band_gap_with_spin_orbit_eV": 1.06, "magnetic_order": "ferromagnetic", "kind_of_order_is_decided_in_this_method": false}, "notes_on_the_results": {"notes": ["Both edges belong to the majority spin.", "The valence bands are as high at the zone-boundary point k = (0, 0, 0.5), to within 0.01 eV.", "HSE06 with spin–orbit coupling isn't set up here for magnets. The change that the coupling makes in r²SCAN+rVV10 would leave a gap of 3.12 eV, but what it does to this partly filled shell there needn't hold in HSE06.", "The remaining notes are on the crystal's structure and ground state.", "The ground state's moments on protactinium are the spins alone, without the orbital moments that spin–orbit coupling brings. The real moments on protactinium, and their order, may be quite different, or they may vanish.", "The magnetic order is undecided, since the lowest states are too close to rank with confidence."]}, "run_times": {"this_property": ["HSE06 single point with band energies, 2 runs (12 atoms, 24 k-points, bands at 4 k-points, spin-polarised): 5.6 to 8.1 min each on 16 vCPUs (Intel Xeon).", "PBEsol+U single point, 2 runs (12 atoms, 12 k-points, spin-polarised): 16 to 25 s each on 4 vCPUs (Intel Xeon).", "PBEsol+U search for the lowest filling of the orbitals (12 atoms, 12 k-points, spin-polarised, light settings): 47 s on 4 vCPUs (Intel Xeon).", "Together these used 3.7 vCPU-hours."]}}